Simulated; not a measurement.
{"formula": "Pd2HfGa", "space_group": "Fm-3m", "property": "cell", "units": {"volume": "Å³ per atom", "a": "Å"}, "notes": ["A calculated cell leaves out zero-point and thermal expansion, unless its method names them.", "The starting structure is a calculated one from the Alexandria database, with 4 atoms in the primitive cell.", "Each ground state has the lowest of a few collinear magnetic orders, which needn't be the real crystal's.", "A method without structure_from relaxed the crystal itself. Its time sums all of its runs on this crystal, with any search of magnetic orders. A method with structure_from starts from that ground state, whose runs its time leaves out, and so does one with relaxed_again_from, which then relaxes the crystal by its own method. Runs on elements and free atoms, which many crystals share, are mostly left out too. Machines differ, so like runs' times can differ severalfold. K-points are counted before symmetry."], "calculated": {"learned potentials": [{"method": "MACE-MPA-0 (a learned potential that was trained on PBE), at its own relaxed structure and not DFT's", "program": "UPET 0.3.1; MACE 0.3.16; ASE 3.30", "calculation": "a look by learned potentials", "values": {"volume": 16.54}, "vCPU_hours": 0.62, "longest_run": "The learned potentials MACE-MPA-0, PET-MAD, PET-OMat and PET-OMATPES, relaxation in each (40 atoms): 52 s on 4 vCPUs (AMD EPYC)", "time_is_shared_with": ["PET-MAD", "PET-OMATPES", "PET-OMat"]}, {"method": "PET-MAD (a learned potential that was trained on r²SCAN), at its own relaxed structure and not DFT's", "program": "UPET 0.3.1; MACE 0.3.16; ASE 3.30", "calculation": "a look by learned potentials", "values": {"volume": 16.12}, "vCPU_hours": 0.62, "longest_run": "The learned potentials MACE-MPA-0, PET-MAD, PET-OMat and PET-OMATPES, relaxation in each (40 atoms): 52 s on 4 vCPUs (AMD EPYC)", "time_is_shared_with": ["PET-OMATPES", "PET-OMat", "MACE-MPA-0"]}, {"method": "PET-OMat (a learned potential that was trained on PBE), at its own relaxed structure and not DFT's", "program": "UPET 0.3.1; MACE 0.3.16; ASE 3.30", "calculation": "a look by learned potentials", "values": {"volume": 16.57}, "vCPU_hours": 0.62, "longest_run": "The learned potentials MACE-MPA-0, PET-MAD, PET-OMat and PET-OMATPES, relaxation in each (40 atoms): 52 s on 4 vCPUs (AMD EPYC)", "time_is_shared_with": ["PET-MAD", "PET-OMATPES", "MACE-MPA-0"]}, {"method": "PET-OMATPES (a learned potential that was trained on r²SCAN), at its own relaxed structure and not DFT's", "program": "UPET 0.3.1; MACE 0.3.16; ASE 3.30", "calculation": "a look by learned potentials", "values": {"volume": 16.16}, "vCPU_hours": 0.62, "longest_run": "The learned potentials MACE-MPA-0, PET-MAD, PET-OMat and PET-OMATPES, relaxation in each (40 atoms): 52 s on 4 vCPUs (AMD EPYC)", "time_is_shared_with": ["PET-MAD", "PET-OMat", "MACE-MPA-0"]}], "the local density approximation": [{"method": "LDA", "program": "our DFT code", "values": {"volume": 15.51, "a": 6.284}, "magnetic_order": "none", "vCPU_hours": 0.059, "longest_run": "Our DFT code, LDA relaxation (4 atoms, 15×15×15 k-mesh, 2 steps): 10 s on 4 vCPUs (Intel Xeon)"}], "GGAs": [{"method": "AM05", "program": "VASP 6.6.1", "values": {"volume": 15.86, "a": 6.331}, "magnetic_order": "none"}, {"method": "BLYP", "program": "our DFT code", "values": {"volume": 17.46, "a": 6.537}, "magnetic_order": "none", "vCPU_hours": 0.1, "longest_run": "Our DFT code, BLYP relaxation (4 atoms, 15×15×15 k-mesh, 4 steps): 12 s on 4 vCPUs (Intel Xeon)"}, {"method": "PBE", "program": "VASP 6.6.1", "values": {"volume": 16.6, "a": 6.427}, "magnetic_order": "none"}, {"method": "PBE", "program": "our DFT code", "values": {"volume": 16.63, "a": 6.432}, "magnetic_order": "none", "vCPU_hours": 0.057, "longest_run": "Our DFT code, PBE relaxation (4 atoms, 15×15×15 k-mesh, 4 steps): 8 s on 4 vCPUs (Intel Xeon)"}, {"method": "PBEsol", "program": "our DFT code", "values": {"volume": 15.94, "a": 6.342}, "magnetic_order": "none", "vCPU_hours": 0.062, "longest_run": "Our DFT code, PBEsol relaxation (4 atoms, 15×15×15 k-mesh, 3 steps): 11 s on 4 vCPUs (Intel Xeon)"}, {"method": "PBEsol", "program": "VASP 6.6.1", "values": {"volume": 15.92, "a": 6.338}, "magnetic_order": "none"}, {"method": "revPBE", "program": "our DFT code", "values": {"volume": 16.91, "a": 6.468}, "magnetic_order": "none", "vCPU_hours": 0.093, "longest_run": "Our DFT code, revPBE relaxation (4 atoms, 15×15×15 k-mesh, 2 steps): 11 s on 4 vCPUs (Intel Xeon)"}, {"method": "RPBE", "program": "our DFT code", "values": {"volume": 17.02, "a": 6.482}, "magnetic_order": "none", "vCPU_hours": 0.089, "longest_run": "Our DFT code, RPBE single point (8 atoms, 256 k-points, spin-polarised, light settings): 11 s on 4 vCPUs (Intel Xeon)"}], "GGAs with dispersion forces": [{"method": "BEEF-vdW", "program": "VASP 6.6.1", "values": {"volume": 16.83, "a": 6.457}, "magnetic_order": "none"}, {"method": "optB86b-vdW", "program": "VASP 6.6.1", "values": {"volume": 16.22, "a": 6.378}, "magnetic_order": "none"}, {"method": "optB88-vdW", "program": "VASP 6.6.1", "values": {"volume": 16.52, "a": 6.418}, "magnetic_order": "none"}, {"method": "PBE+D3", "program": "our DFT code", "values": {"volume": 16.06, "a": 6.358}, "magnetic_order": "none", "vCPU_hours": 0.061, "longest_run": "Our DFT code, PBE+D3 relaxation (4 atoms, 15×15×15 k-mesh, 4 steps): 9 s on 4 vCPUs (Intel Xeon)"}, {"method": "rev-vdW-DF2", "program": "VASP 6.6.1", "values": {"volume": 16.27, "a": 6.386}, "magnetic_order": "none"}, {"method": "revPBE+D3", "program": "our DFT code", "values": {"volume": 15.84, "a": 6.328}, "magnetic_order": "none", "vCPU_hours": 0.064, "longest_run": "Our DFT code, revPBE+D3 relaxation (4 atoms, 15×15×15 k-mesh, 3 steps): 10 s on 4 vCPUs (Intel Xeon)"}, {"method": "rVV10", "program": "VASP 6.6.1", "values": {"volume": 16.92, "a": 6.47}, "magnetic_order": "none"}, {"method": "vdW-DF-cx", "program": "VASP 6.6.1", "values": {"volume": 16.0, "a": 6.349}, "magnetic_order": "none"}, {"method": "vdW-DF2", "program": "VASP 6.6.1", "values": {"volume": 17.99, "a": 6.603}, "magnetic_order": "none"}, {"method": "vdW-DF3-opt2", "program": "VASP 6.6.1", "values": {"volume": 16.22, "a": 6.379}, "magnetic_order": "none"}], "meta-GGAs": [{"method": "LAK", "program": "VASP 6.6.1", "values": {"volume": 16.93, "a": 6.47}, "magnetic_order": "none"}, {"method": "MS2", "program": "VASP 6.6.1", "values": {"volume": 15.91, "a": 6.337}, "magnetic_order": "none"}, {"method": "OFR2", "program": "VASP 6.6.1", "values": {"volume": 15.95, "a": 6.343}, "magnetic_order": "none"}, {"method": "revTPSS", "program": "VASP 6.6.1", "values": {"volume": 15.91, "a": 6.338}, "magnetic_order": "none"}, {"method": "r²SCAN", "program": "our DFT code", "values": {"volume": 16.2, "a": 6.375}, "magnetic_order": "none", "vCPU_hours": 0.086, "longest_run": "Our DFT code, r²SCAN relaxation (4 atoms, 15×15×15 k-mesh, 4 steps): 17 s on 4 vCPUs (Intel Xeon)"}, {"method": "r²SCAN", "program": "VASP 6.6.1", "values": {"volume": 16.15, "a": 6.37}, "magnetic_order": "none"}, {"method": "r²SCAN", "program": "ABINIT 10.8.3", "values": {"volume": 16.22, "a": 6.378}, "magnetic_order": "none"}, {"method": "r²SCAN+D3", "program": "our DFT code", "values": {"volume": 15.95, "a": 6.343}, "magnetic_order": "none", "vCPU_hours": 0.063, "longest_run": "Our DFT code, r²SCAN+D3 relaxation (4 atoms, 15×15×15 k-mesh, 3 steps): 8 s on 4 vCPUs (Intel Xeon)"}, {"method": "r²SCAN+D4", "program": "our DFT code", "values": {"volume": 16.08, "a": 6.36}, "magnetic_order": "none", "vCPU_hours": 0.071, "longest_run": "Our DFT code, r²SCAN+D4 relaxation (4 atoms, 15×15×15 k-mesh, 4 steps): 15 s on 4 vCPUs (Intel Xeon)"}, {"method": "r²SCAN+rVV10", "program": "our DFT code", "values": {"volume": 16.01, "a": 6.352}, "magnetic_order": "none", "vCPU_hours": 0.1, "longest_run": "Our DFT code, r²SCAN+rVV10 relaxation (4 atoms, 15×15×15 k-mesh, 3 steps): 9 s on 16 vCPUs (Intel Xeon)"}, {"method": "r²SCAN-L", "program": "VASP 6.6.1", "values": {"volume": 16.45, "a": 6.409}, "magnetic_order": "none"}, {"method": "SCAN", "program": "VASP 6.6.1", "values": {"volume": 15.91, "a": 6.337}, "magnetic_order": "none"}], "hybrid functionals": [{"method": "B3LYP", "program": "our DFT code", "values": {"volume": 16.94, "a": 6.472}, "magnetic_order": "none", "vCPU_hours": 1.6, "longest_run": "Our DFT code, B3LYP relaxation (4 atoms, 7×7×7 k-mesh, 5 steps): 2.4 min on 16 vCPUs (AMD EPYC)"}, {"method": "HSE06", "program": "our DFT code", "values": {"volume": 16.28, "a": 6.387}, "magnetic_order": "none", "vCPU_hours": 1.6, "longest_run": "Our DFT code, HSE06 relaxation (4 atoms, 7×7×7 k-mesh, 4 steps): 2.1 min on 16 vCPUs (AMD EPYC)"}, {"method": "HSE06", "program": "VASP 6.6.1", "values": {"volume": 16.25, "a": 6.382}, "magnetic_order": "ferromagnetic, too faint to trust"}, {"method": "HSE06+D3", "program": "our DFT code", "values": {"volume": 15.56, "a": 6.29}, "magnetic_order": "none", "vCPU_hours": 1.8, "longest_run": "Our DFT code, HSE06+D3 relaxation (4 atoms, 7×7×7 k-mesh, 5 steps): 3.3 min on 16 vCPUs (Intel Xeon)"}, {"method": "HSEsol", "program": "our DFT code", "values": {"volume": 15.84, "a": 6.329}, "magnetic_order": "none", "vCPU_hours": 2.3, "longest_run": "Our DFT code, HSEsol relaxation (4 atoms, 7×7×7 k-mesh, 5 steps): 3.8 min on 16 vCPUs (Intel Xeon)"}, {"method": "PBE0", "program": "our DFT code", "values": {"volume": 16.27, "a": 6.385}, "magnetic_order": "none", "vCPU_hours": 1.9, "longest_run": "Our DFT code, PBE0 relaxation (4 atoms, 7×7×7 k-mesh, 4 steps): 3.4 min on 16 vCPUs (Intel Xeon)"}, {"method": "r²SCAN0", "program": "our DFT code", "values": {"volume": 16.04, "a": 6.355}, "magnetic_order": "none", "vCPU_hours": 1.4, "longest_run": "Our DFT code, r²SCAN0 single point (4 atoms, 7×7×7 k-mesh, spin-polarised): 1.9 min on 16 vCPUs (AMD EPYC)"}, {"method": "r²SCANh", "program": "our DFT code", "values": {"volume": 16.12, "a": 6.366}, "magnetic_order": "none", "vCPU_hours": 1.5, "longest_run": "Our DFT code, r²SCANh single point (4 atoms, 7×7×7 k-mesh, spin-polarised): 1.9 min on 16 vCPUs (AMD EPYC)"}]}}